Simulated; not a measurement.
{"formula": "Y2AgIn3", "space_group": "Fmmm", "property": "electric field gradients and quadrupole couplings", "method": {"name": "r²SCAN", "program": "dft", "known_error": "In our tests on 74 crystals, none a known magnet or with a U, 83 quadrupole couplings lay typically 10% from the measured ones, but small ones can be far off, and in four salts with nearly degenerate d orbitals Fe's Mössbauer splittings were mostly 1.6 to 3 times too large."}, "notes": ["The gradients are for atoms at rest. Vzz is the tensor's principal value of largest size. A coupling is the size of eQVzz/h, for the isotope's tabulated quadrupole moment Q (Stone, IAEA, INDC(NDS)-0833, 2021). A site's number counts its element's sites in the structure's order.", "Spin–orbit coupling is left out, which can move the gradients at and beside In. In our tests it moved some heavy elements' by next to nothing, and Bi's in Bi₂Se₃ by over half.", "The gradients are those of the magnetic state, whose order, uneven filling of the orbitals or slight distortion can give a site a gradient or an asymmetry that the structure's symmetry forbids. Where it makes a site's atoms differ, the largest is given. An NQR line leaves out the hyperfine field of that order, which would split it."], "caution": "Some of these results are doubtful; see the notes after them.", "values": {"sites": {"Y1": {"Vzz_1e21_V_per_m2": -4.39, "asymmetry": 0.24}, "Y2": {"Vzz_1e21_V_per_m2": -4.4, "asymmetry": 0.2}, "Ag": {"Vzz_1e21_V_per_m2": 6.99, "asymmetry": 0.02}, "In1": {"Vzz_1e21_V_per_m2": 8.39, "asymmetry": 0.61, "Vzz_axis": "along a", "isotope": "115In", "quadrupole_coupling_size_MHz": 157, "highest_NQR_line_MHz": 25.3}, "In2": {"Vzz_1e21_V_per_m2": 9.03, "asymmetry": 0.57, "Vzz_axis": "along a", "isotope": "115In", "quadrupole_coupling_size_MHz": 169, "highest_NQR_line_MHz": 27.3}}}, "structure": {"cell": {"a": 7.223, "b": 9.688, "c": 16.765}, "sites": [["Y", "8f", 0.25, 0.25, 0.25], ["Y", "8g", 0.2463, 0, 0], ["Ag", "8i", 0, 0, 0.167], ["In", "8i", 0, 0, 0.3303], ["In", "16m", 0, 0.2455, 0.0851]], "relaxed_in": "r²SCAN", "starting_structure": "a calculated one from the Alexandria database"}, "ground_state": {"method": "r²SCAN", "program": "dft", "energy_above_hull_meV_per_atom": 32, "magnetic_order": "ferromagnetic", "kind_of_order_is_decided_in_this_method": false}, "notes_on_the_results": {"notes": ["By Löwdin's projections, In1's p orbital along the axis of Vzz holds 0.84 electrons, and the two across it 0.84 each on average; In2's p orbital along the axis of Vzz holds 0.74 electrons, and the two across it 0.84 each on average. These counts move charge from anions to cations, so they compare only between sites with like neighbours, and to about 0.03 electron. In our tests an imbalance of under 0.2 electron followed the gradient poorly.", "At Y1, Y2 and Ag, a coarser mesh of k-points may change the gradient by up to a quarter, or by 0.04 × 10²¹ V/m² where it is small.", "The remaining notes are on the crystal's structure and ground state.", "The crystal lies 32 meV per atom above another structure of this formula, one built by analogy with a form of Y₂AgGa₃, in space group P3m1.", "The magnetic order is undecided, since the lowest states are too close to rank with confidence. DFT often gives a metal weak moments that the real one lacks, so this one's may not be real."]}, "run_times": {"this_property": ["r²SCAN single point with electric field gradients, 2 runs (12 atoms, spin-polarised): 46 s (300 k-points) and 96 s (720 k-points) on 16 vCPUs (Intel Xeon).", "r²SCAN single point (12 atoms, 384 k-points, spin-polarised): 65 s on 16 vCPUs (Intel Xeon).", "Together these used 55 vCPU-minutes."]}}